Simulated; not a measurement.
{"formula": "Sr2Al3Ge", "space_group": "Pmm2", "property": "Bader charges", "method": {"name": "r²SCAN, with Bader's analysis of the density", "program": "our DFT code", "known_error": "In our tests on over 100 crystals, our DFT code's and VASP's mean charges of an element differed by 0.01 e in the median, and by about 0.3 e at most, in perchlorates, where our DFT code's match a calculation with all the electrons."}, "notes": ["Sites are numbered by element in the order of the structure's list, and are given only where an element's atoms differ by 0.05 e or more.", "A Bader charge is not an oxidation state: in a salt it's usually smaller, and in an alloy it also counts how the atoms share the space.", "Our own script averages the atoms' charges, and gives any maximum of the density on a bond between two like atoms of a non-metal or metalloid to those atoms.", "Electrons between the atoms, as in an electride, count as an atom's unless the density has a maximum there."], "caution": "The crystal's structure or ground state is in some doubt; see the notes after the results.", "values": {"mean_charges_e": {"Sr": 1.36, "Al": -0.15, "Ge": -2.28}, "charges_of_unlike_sites_e": {"Al1": 0.01, "Al2": 0.34, "Al3": -0.79}, "mean_basin_volumes_Å3": {"Sr": 21.2, "Al": 26.2, "Ge": 40.7}}, "structure": {"cell": {"a": 4.408, "b": 4.818, "c": 7.608}, "sites": [["Sr", "1a", 0, 0, 0], ["Sr", "1c", 0.5, 0, 0.4922], ["Al", "1b", 0, 0.5, 0.3294], ["Al", "1b", 0, 0.5, 0.6658], ["Al", "1d", 0.5, 0.5, 0.8311], ["Ge", "1d", 0.5, 0.5, 0.161]], "relaxed_in": "r²SCAN", "starting_structure": "a calculated one from the Alexandria database"}, "ground_state": {"method": "r²SCAN", "program": "our DFT code", "energy_above_hull_meV_per_atom": 29, "magnetic_order": "none"}, "notes_on_the_results": {"notes": ["The remaining notes are on the crystal's structure and ground state.", "Learned potentials relaxed some other structures of this formula and put them higher, and DFT didn't calculate them, so one may still be lower."]}, "run_times": {"this_property": ["Our DFT code, r²SCAN single point with Bader charges (6 atoms, 560 k-points): 20 s on 4 vCPUs (AMD EPYC)."]}}